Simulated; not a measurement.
{"formula": "Y5Cu3", "space_group": "P4/mmm", "property": "plasma frequency and Fermi velocity", "method": {"name": "r²SCAN", "program": "The DFT code and BoltzTraP2 26.3.1", "known_error": "In our tests on 28 metals, its plasma frequencies missed the measured ones by 13% in the median and were mostly too high, most of all in the magnets Fe and FeSn, at 1.7 and 2.6 times the measured."}, "notes": ["BoltzTraP2 interpolated the bands from 266 irreducible k-points. The sums over the Fermi surface are at 300 K, without spin–orbit coupling. The plasma frequency is Drude's, unscreened. All electrons are taken to have one mean free path λ, which isn't calculated. Correlations that make electrons heavier are left out."], "structure": {"cell": {"a": 3.475, "c": 16.015}, "sites": [["Y", "1a", 0, 0, 0], ["Y", "2g", 0, 0, 0.213], ["Y", "2h", 0.5, 0.5, 0.3948], ["Cu", "1b", 0, 0, 0.5], ["Cu", "2h", 0.5, 0.5, 0.1086]], "relaxed_in": "r²SCAN", "starting_structure": "a calculated one from the Alexandria database"}, "values": {"plasma_frequency_eV": 3.27, "rms_fermi_velocity_1e5_m_per_s": 3.27, "resistivity_times_mean_free_path_1e-16_ohm_m2": 17.1, "lowest_plasma_frequency_eV": 2.05, "highest_plasma_frequency_eV": 3.73, "resistivity_times_mean_free_path_along_best_axis_1e-16_ohm_m2": 13.5, "resistivity_times_mean_free_path_along_worst_axis_1e-16_ohm_m2": 36.7}, "ground_state": {"method": "r²SCAN", "program": "dft", "energy_above_hull_meV_per_atom": 39, "magnetic_order": "none"}, "notes_on_the_results": {"notes": ["The plasma frequency is 3.73 eV in the ab plane and 2.05 along c, with a root mean square of 3.27. On their own k-mesh, these sums have 0.93 states per eV and atom at the Fermi level.", "The resistivity times λ is 13.5 × 10⁻¹⁶ Ω m² in the ab plane and 36.7 along c, with a harmonic mean of 17.1."]}, "run_times": {"this_property": ["r²SCAN single point with band energies (8 atoms, 256 k-points, bands at 56 k-points): 12 s on 4 vCPUs (AMD EPYC).", "r²SCAN single point with band energies, 4 runs (8 atoms, 256 k-points): from 7 s (bands at 126 k-points) to 12 s (bands at 320 k-points) on 16 vCPUs (AMD EPYC), summing to 37 s.", "BoltzTraP2, band interpolation and Boltzmann transport, 3 runs (8 atoms, 8 bands): from 4 s (126 irreducible k-points) to 5 s (266 irreducible k-points) on 4 vCPUs (AMD EPYC), summing to 14 s.", "Together these used 12 vCPU-minutes."]}}